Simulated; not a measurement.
{"formula": "Hf2ZrTaN", "space_group": "P4/mmm", "property": "optical response and colour of a metal", "method": {"name": "r²SCAN", "program": "dft", "known_error": "In our tests on 21 metals, its reflectance near 633 nm missed the measured one by 4 percentage points in the median, but by 19 to 28 in copper, TiN and AuAl₂, and in an earlier test by 38 in VN."}, "notes": ["The spectrum is that of independent particles, without local fields or spin–orbit coupling. The free electrons' damping isn't calculated, but taken as 0.1 eV. The transitions between bands are smeared by 0.1 eV, and their lifetimes, which would smooth peaks and dips, are left out.", "A reflectance is a flat surface's at normal incidence, and the colour is that of its mirror reflection in daylight. They and ε are means over polarisations. The film is free-standing and has that mean ε, and the sunlight is AM1.5G. The sphere is far smaller than the wavelength, and a value for a range is a mean over photon energy.", "The lowest plasmon is taken as the first energy at which ε₁ rises through zero with an ε₂ under 2, or under 5 if that zero is sharp. The strongest peak of energy loss can lie far higher. Over 8 eV ε₁ often grazes zero, so the plasmon can be many eV wide, and another zero could have counted. Its energy hasn't been tested against measurement."], "structure": {"cell": {"a": 4.421, "c": 4.532}, "sites": [["Hf", "2e", 0, 0.5, 0.5], ["Zr", "1a", 0, 0, 0], ["Ta", "1c", 0.5, 0.5, 0], ["N", "1b", 0, 0, 0.5]], "relaxed_in": "r²SCAN", "starting_structure": "a calculated one from the Alexandria database"}, "values": {"unscreened_plasma_energy_of_free_electrons_eV": 4.56, "least_unscreened_plasma_energy_over_polarisations_eV": 4.46, "polarisation_of_plasmon_and_onset": "none, as they are those of the mean ε", "lowest_plasmon_eV": 19.5, "interband_onset_eV": null, "reflectance_percent": {"450 nm": 49, "550 nm": 55, "633 nm": 55, "650 nm": 56}, "permittivity_at_633_nm": {"ε1": -1.2, "ε2": 20}, "interband_ε2": {"0.5 eV": 24, "0.75 eV": 25, "1 eV": 28, "1.25 eV": 30, "1.5 eV": 33, "2 eV": 19, "3 eV": 14, "5 eV": 7.0}, "plasmonic_quality_−ε1/ε2_at_633_nm": 0.06, "colour_CIELAB": {"L*": 78, "a*": -1, "b*": 5, "C*": 5}, "sunlight_absorbed_by_an_opaque_piece_percent": 43, "daylight_through_a_10_nm_film_percent": 24, "width_of_hyperbolic_range_eV": 0.0, "absorption_of_a_small_sphere_in_water_um2_per_um3": {"400 to 700 nm": 15, "700 to 1350 nm": 4.5}, "mean_interband_ε2_from_800_to_2500_nm": 28}, "ground_state": {"method": "r²SCAN", "program": "dft", "energy_above_hull_meV_per_atom": 89, "magnetic_order": "none"}, "notes_on_the_results": {"notes": ["The free electrons' plasma energy is 4.56 eV (4.6 across c and 4.5 along c). The mean ε₁ first rises through zero at 0.79 eV, but with an ε₂ of 31 that is too damped to count as a plasmon. The lowest zero that is sharp, or has little loss, is the plasmon at 19.50 eV.", "Up to 8 eV, the mean ε₂ of the transitions between bands has a local peak of 33 at 1.4 eV. It is already over 1 at 0.3 eV, the lowest energy that is looked at, so no onset is given. A clear window, in which it stays under 1 just above the plasmon, is looked for only where the plasmon lies under 5 eV.", "The absorption of a small sphere of it in water has no strong, clear peak between 0.5 and 5 eV, but rises to 72 μm² per μm³ by 5 eV. The sphere's plasmon needs ε₁ near −3.5 and a small ε₂.", "From 2.47 eV to 3.07 eV, ε₁ is negative for one polarisation and positive for another, and that is the widest of several such stretches. But to count as hyperbolic it has to be larger in size than ε₂ in both, and no such range is 0.05 eV wide. Within that stretch it comes nearest at 2.64 eV, where ε is 1.5 + 15i across c and −2.8 + 15i along c."]}, "run_times": {"this_property": ["r²SCAN single point with independent-particle optics (5 atoms, 640 k-points, 320-point k-mesh for the optics, 89 bands, k·p interpolation between the k-points): 61 s on 4 vCPUs (Intel Xeon)."]}}